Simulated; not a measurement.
{"formula": "K2NaFeO3", "space_group": "Cmme", "property": "electric field gradients and quadrupole couplings", "method": {"name": "r²SCAN+U (U = 2.5 eV on Fe)", "program": "dft", "known_error": "In our tests on 74 crystals, none a known magnet or with a U, 83 quadrupole couplings lay typically 10% from the measured ones, but small ones can be far off, and in four salts with nearly degenerate d orbitals Fe's Mössbauer splittings were mostly 1.6 to 3 times too large."}, "notes": ["The gradients are for atoms at rest. Vzz is the tensor's principal value of largest size. A coupling is the size of eQVzz/h, for the isotope's tabulated quadrupole moment Q (Stone, IAEA, INDC(NDS)-0833, 2021). A site's number counts its element's sites in the structure's order.", "The gradients are those of the magnetic state, whose order, uneven filling of the orbitals or slight distortion can give a site a gradient or an asymmetry that the structure's symmetry forbids. Where it makes a site's atoms differ, the largest is given. An NQR line leaves out the hyperfine field of that order, which would split it.", "The remaining notes are on the crystal's structure and ground state.", "In our tests on oxides, the gap in r²SCAN with a U missed measured ones by 0.5 eV on average, and was about as often too wide as too narrow.", "r²SCAN+U can choose the wrong magnetic order, or give one to a crystal that really has none."], "structure": {"cell": {"a": 6.209, "b": 10.982, "c": 6.671}, "sites": [["K", "4a", 0.25, 0, 0], ["K", "4g", 0, 0.25, 0.3433], ["Na", "4b", 0.25, 0, 0.5], ["Fe", "4g", 0, 0.25, 0.8342], ["O", "4e", 0.25, 0.25, 0], ["O", "8m", 0, 0.1063, 0.6862]], "relaxed_in": "r²SCAN+U (U = 2.5 eV on Fe)", "starting_structure": "a calculated one from the Materials Project"}, "values": {"sites": {"K1": {"Vzz_1e21_V_per_m2": 4.22, "asymmetry": 0.52, "isotope": "39K", "quadrupole_coupling_size_MHz": 6.15, "highest_NQR_line_MHz": 3.21}, "K2": {"Vzz_1e21_V_per_m2": -4.54, "asymmetry": 0.28, "isotope": "39K", "quadrupole_coupling_size_MHz": 6.62, "highest_NQR_line_MHz": 3.35}, "Na": {"Vzz_1e21_V_per_m2": -1.15, "asymmetry": 0.32, "Vzz_axis": "along a", "isotope": "23Na", "quadrupole_coupling_size_MHz": 2.9, "highest_NQR_line_MHz": 1.48}, "Fe": {"Vzz_1e21_V_per_m2": -5.4, "asymmetry": 0.28}, "O1": {"Vzz_1e21_V_per_m2": 5.32, "asymmetry": 0.22, "isotope": "17O", "quadrupole_coupling_size_MHz": 3.29, "highest_NQR_line_MHz": 0.978}, "O2": {"Vzz_1e21_V_per_m2": 2.01, "asymmetry": 0.39, "isotope": "17O", "quadrupole_coupling_size_MHz": 1.25, "highest_NQR_line_MHz": 0.364}}}, "ground_state": {"method": "r²SCAN+U", "program": "dft", "energy_above_hull_meV_per_atom": 0, "magnetic_order": "antiferromagnetic"}, "run_times": {"this_property": ["r²SCAN+U single point with electric field gradients (28 atoms, 96 k-points, spin-polarised): 23 s on 16 vCPUs (AMD EPYC)."]}}